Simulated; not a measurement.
{"formula": "Ca6Zn16N", "space_group": "Im-3m", "property": "electric field gradients and quadrupole couplings", "method": {"name": "r²SCAN", "program": "dft", "known_error": "In our tests on 74 crystals, 83 quadrupole couplings of various elements lay typically 10% from the measured ones, and within 25% four times in five, though small ones can be far off."}, "notes": ["The gradients are for atoms at rest. Vzz is the tensor's principal value of largest size. A coupling is the size of eQVzz/h, for the isotope's tabulated quadrupole moment Q (Stone, IAEA, INDC(NDS)-0833, 2021). A site's number counts its element's sites in the structure's order."], "caution": "Some of these results are doubtful; see the notes after them.", "structure": {"cell": {"a": 9.352}, "sites": [["Ca", "12e", 0.2561, 0, 0], ["Zn", "8c", 0.25, 0.25, 0.25], ["Zn", "24h", 0, 0.3377, 0.3377], ["N", "2a", 0, 0, 0]], "relaxed_in": "r²SCAN", "starting_structure": "a guess, made by putting other elements into another crystal's structure, and relaxing or resizing it with learned potentials"}, "values": {"sites": {"Ca": {"Vzz_1e21_V_per_m2": -3.9, "asymmetry": 0.0, "isotope": "43Ca", "quadrupole_coupling_size_MHz": 3.85, "highest_NQR_line_MHz": 0.824}, "Zn1": {"Vzz_1e21_V_per_m2": 3.41, "asymmetry": 0.0, "Vzz_axis": "along ⟨111⟩", "isotope": "67Zn", "quadrupole_coupling_size_MHz": 10.0, "highest_NQR_line_MHz": 3.01}, "Zn2": {"Vzz_1e21_V_per_m2": -1.87, "asymmetry": 0.33, "Vzz_axis": "along ⟨100⟩", "isotope": "67Zn", "quadrupole_coupling_size_MHz": 5.53, "highest_NQR_line_MHz": 1.63}, "N": {"Vzz_1e21_V_per_m2": 0.0}}}, "ground_state": {"method": "r²SCAN", "program": "dft", "energy_above_hull_meV_per_atom": 11, "magnetic_order": "none"}, "notes_on_the_results": {"notes": ["At Zn1, a coarser mesh of k-points changes the gradient by 18%.", "At Zn2, a coarser mesh of k-points changes the gradient by 10%.", "At Ca, a coarser mesh of k-points may change the gradient by up to a quarter, or by 0.04 × 10²¹ V/m² where it is small."]}, "run_times": {"this_property": ["r²SCAN single point with electric field gradients (23 atoms, 8×8×8 k-mesh): 14 s on 16 vCPUs (AMD EPYC).", "r²SCAN single point with electric field gradients (23 atoms, 6×6×6 k-mesh): 33 s on 4 vCPUs (Intel Xeon).", "Together these used 5.9 vCPU-minutes."]}}